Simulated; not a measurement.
{"formula": "MgCd4S5", "space_group": "R3m", "property": "point defect", "of": {"defect": "interstitial S"}, "method": {"name": "r²SCAN+rVV10 supercell at one k-point, searched from several starting structures in PBEsol, corrected for its size, and set against HSE06's band edges", "program": "VASP 6.6.1, with our DFT code for the band edges and the permittivity, and pydefect 0.10.1 for the correction", "known_error": "This sort of defect wasn't checked systematically, but donors' levels deeper than 0.1 eV were 0.4 eV from measured ones on average, and anion vacancies' 0.6 eV; formation energies were 0.5 eV off for Schottky and Frenkel pairs, nearly all in halides, and a like calculation of neutral oxygen vacancies was 0.8 eV off."}, "notes": ["Charges from +2 to −2 were calculated, in a supercell of 70 atoms whose images lie 10.9 Å apart. There, at one mean-value k-point, away from Γ, VASP relaxed 17 defect structures with PBEsol, and then, with r²SCAN+rVV10, the best at each charge that the defect held. A relaxation stops, often at its first step in the second functional, once it is predicted to gain under 4 meV more in the first or 8 meV in the second, and that gain is counted. One that runs out of steps may have up to 50 meV left. The size correction (after Kumagai and Oba) uses a static permittivity of 8.2 to 8.3 by axis.", "The remaining notes are on the crystal's structure and ground state.", "The gap in r²SCAN+rVV10 is typically 20 to 30% too narrow, by our tests."], "caution": "Some of these results are doubtful; see the notes after them.", "values": {"host_band_gap_eV": 2.39, "stable_charges": [1, 0], "transition_levels": [{"charges": "+1/0", "above_valence_band_eV": 0.24, "below_conduction_band_eV": 2.15}], "formation_energy_with_fermi_level_at_valence_band_top_eV": {"+2": 1.03, "+1": 0.99, "0": 1.23, "-1": 4.04, "-2": 6.29}, "formation_energy_with_fermi_level_in_mid_gap_eV": 1.23, "growth_for_these_energies": {"favours_the_defect": "most", "chemical_potentials_from_elements_at_0_K_eV": {"S": -0.01}, "in_equilibrium_with": ["the phases into which the crystal would decompose, in its place", "solid CdS from the Materials Project", "solid MgS₂ (structure by analogy)"]}, "opposite_growth": {"chemical_potentials_from_elements_at_0_K_eV": {"S": -1.57}, "in_equilibrium_with": ["the phases into which the crystal would decompose, in its place", "elemental Cd", "solid MgS from the Materials Project"], "adds_to_formation_energy_eV": 1.56}, "unpaired_electrons": {"+1": 1, "0": 0}, "capture_of_a_carrier": {"charge_before": 1, "captures": "electron", "zero_phonon_line_eV": 2.15, "relaxation_energy_eV": 0.96, "mean_phonon_energy_meV": null, "huang_rhys_factor": null, "classical_barrier_to_nonradiative_capture_eV": null, "emission_peak_if_radiative_eV": 1.19, "emission_width_at_300_K_eV": 0.54}}, "structure": {"cell": {"a": 4.108, "c": 50.325}, "sites": [["Mg", "3a", 0, 0, 0], ["Cd", "3a", 0, 0, 0.2], ["Cd", "3a", 0, 0, 0.398], ["Cd", "3a", 0, 0, 0.6008], ["Cd", "3a", 0, 0, 0.7991], ["S", "3a", 0, 0, 0.1497], ["S", "3a", 0, 0, 0.3476], ["S", "3a", 0, 0, 0.5506], ["S", "3a", 0, 0, 0.7488], ["S", "3a", 0, 0, 0.9515]], "relaxed_in": "r²SCAN+rVV10", "starting_structure": "a calculated one from the Alexandria database"}, "ground_state": {"method": "r²SCAN+rVV10", "program": "our DFT code", "energy_above_hull_meV_per_atom": 16, "magnetic_order": "none"}, "notes_on_the_results": {"notes": ["Aligned by the mean electrostatic potential, HSE06's valence-band top lies 0.38 eV below r²SCAN+rVV10's, and its conduction-band bottom 0.24 eV above r²SCAN+rVV10's, whose gap is 1.77 eV with the supercell's settings. Unless it is said below, a deep level stays put while those edges move, so its depth changes by that edge's shift.", "No negative state was found to be stable in the gap (though the crossing (0/−2) lies only 0.14 eV inside the conduction band).", "At a charge of 0, it has 1 S at 2.12 Å and 2 Mg at 2.38 to 2.53 Å, and one S atom has moved 1.0 Å away from it. At a charge of +1, with one unpaired electron and 71% of the atoms' spin on two S, it has 1 S at 1.99 Å, and one S atom has moved 0.8 Å away from it.", "At a charge of −2 it or the atoms near it can rearrange, but the best such structure that was found misses being stable by 0.28 eV where it comes nearest: it has 3 Mg at 2.45 Å and 3 Cd at 2.78 Å.", "These energies put the crystal 16 meV per atom above its competing phases of other formulas, which is within the functional's error, so it is taken as level with them, which narrows the chemical potentials' range or fixes them. From its element at 0 K, whatever else that would form, it costs 0.02 eV less.", "At a charge of +1 the defect can capture an electron from the conduction-band bottom, which frees 2.15 eV. The atoms then rearrange, by 38.5 amu^½ Å in mass-weighted distance, and give 0.96 eV to phonons, so the emission peaks at 1.19 eV. Of that relaxation, 0.11 eV is the correction for the cell's size, mostly for the ions' polarisation beyond it. The motion and its forces are only those within the cell. An atom moves by 1.5 Å or more, so that distance is too long if a like site lies nearer. By the forces that set off that motion, the phonons' mean energy is 22 meV, and so the Huang–Rhys factor is 44. That makes the band 0.34 eV wide at half its height in the cold, and 0.54 eV at 300 K. The two states' parabolas cross 0.37 eV up, which is the classical barrier to capture without light. Any error in HSE06's gap passes into these energies. One pair of parabolas doesn't describe so long a move, so the phonons' energy, the Huang–Rhys factor and the barrier can't be trusted. In our tests in GaN, this method's emission peaks were 0.15 to 0.9 eV too low.", "At a charge of +2, where it isn't stable, the last carriers may be the band's own, which only so small a cell holds near the defect. The level (+1/0) lies inside r²SCAN's own valence band, and would leave the gap if it moved with that edge to HSE06's. Each charge's spin was chosen in PBEsol, at a k-point that splits degenerate levels, so a higher one may be the true one. Only its likeliest places were calculated, so a lower one may have been missed. Only the nearest neighbours are listed, so longer bonds may be left out."]}, "run_times": {"this_property": ["Our DFT code, r²SCAN single point, 2 runs (10 atoms): 7 s (49 k-points) and 14 s (196 k-points) on 4 vCPUs (AMD EPYC).", "Our DFT code, r²SCAN single point with band energies, 3 runs (10 atoms): from 8 s (49 k-points, bands at 3 k-points) to 14 s (49 k-points, bands at 28 k-points) on 4 vCPUs (AMD EPYC), summing to 35 s.", "Our DFT code, HSE06 single point (10 atoms, 49 k-points): 30 s on 16 vCPUs (AMD EPYC).", "Our DFT code, r²SCAN DFPT Γ-point phonons, permittivity and Born charges with their ground state (10 atoms, 100 k-points, further k-points of its own for the field's response): 67 s on 16 vCPUs (AMD EPYC).", "pydefect, finite-size charge corrections, 17 runs: 2 to 3 s each on 4 vCPUs, summing to 35 s.", "Its runs, timed or not, include those on the perfect crystal, and any on an element, but not those behind its hull of competing phases."]}}